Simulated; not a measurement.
{"formula": "La6YMg", "space_group": "P4/mmm", "property": "orbital make-up of the electronic states", "method": {"name": "r²SCAN, with Löwdin's projections of the states", "program": "our DFT code", "known_error": "In our tests on 61 crystals, our DFT code and VASP agreed within 0.05 eV on a centre and 1 point on a share nine times in ten, but another choice of orbitals often changes a share by 10 to 60% of itself, and typically moves a centre by 0.1 eV, or by 0.3 for an early metal's d and 0.7 for a metal's p."}, "notes": ["Our DFT code projects the states on free atoms' orbitals, made orthogonal by Löwdin's method, and our own script averages over energy, so counts and shares are approximate."], "caution": "Some of these results are doubtful; see the notes after them.", "structure": {"cell": {"a": 5.229, "c": 10.527}, "sites": [["La", "1a", 0, 0, 0], ["La", "1b", 0, 0, 0.5], ["La", "4i", 0, 0.5, 0.2531], ["Y", "1c", 0.5, 0.5, 0], ["Mg", "1d", 0.5, 0.5, 0.5]], "relaxed_in": "r²SCAN", "starting_structure": "a calculated one from the Alexandria database"}, "values": {"filled_shells": null, "shares_at_the_fermi_level_percent": null}, "ground_state": {"method": "r²SCAN", "program": "our DFT code", "energy_above_hull_meV_per_atom": 26, "magnetic_order": "antiferromagnetic"}, "notes_on_the_results": {"notes": ["A run for this analysis departs from the ground state's: a moment differs by 0.56 μB. So one of the two isn't converged, or they are in different states. For that reason its figures, which follow, don't count as the crystal's values. Filled states per atom, of the shells that this analysis covers, with their centre, and in brackets their mean energies around the 10% and the 90% mark: La 5d, 2.4 electrons at −0.82 eV (−1.94 to −0.17); La 4f, 0.1 electrons at −0.51 eV (−1.36 to −0.08); Y 4d, 1.7 electrons at −0.73 eV (−1.37 to −0.15). Energies are from the Fermi level, and states are counted down to −12 eV, or −17 for La 5d and Y 4d. A shell may have gaps between its marks, and a little weight in a distant band can pull either one far out. The d shells of La and Y are wide enough to take in part of their neighbours' states, so their counts can be too high. The f shell of La is empty in the free atom, so what is counted in it is mixed in from other states, and depends much on the projection.", "A run for this analysis departs from the ground state's: a moment differs by 0.56 μB. So one of the two isn't converged, or they are in different states. For that reason its figures, which follow, don't count as the crystal's values. States at the Fermi level, per eV and per atom of each element: La 5d 1.072, La 4f 0.092 and Y 4d 0.859. So the states there are 73% La 5d, 6% La 4f, 10% Y 4d and 11% in other orbitals. The d shells of La and Y are wide enough to take in part of their neighbours' states, so their shares can be too high. The f shell of La is empty in the free atom, so its share depends much on the projection. All the states, of both spins, per eV and atom: 1.102 at the Fermi level. Below it they average 1.492 over 0.3 eV and 1.439 over 1.5 eV, and above it 1.381 and 1.669. Within 1.5 eV of the Fermi level, and averaged over about 0.1 eV, that density is highest (2.22) at +1.10 eV. It is lowest (0.88) at the lower end of that range.", "The remaining notes are on the crystal's structure and ground state.", "Only some starts reach its moments, and DFT often gives such a metal moments that the real one lacks, so this one's may not be real."]}, "run_times": {"this_property": ["Our DFT code, r²SCAN single point with density of states, 4 runs (16 atoms, 10×10×10 k-mesh for the density of states, spin-polarised): from 85 s (5×5×5 k-mesh) to 3.4 min (8×8×8 k-mesh) on 16 vCPUs (AMD EPYC), summing to 9.2 min."]}}